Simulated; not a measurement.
{"formula": "Fe2AlB2", "space_group": "P4/mbm", "property": "magnetic moments under pressure", "method": {"name": "r²SCAN, from cells of slightly less and more volume with the shape and atoms relaxed, at 0 K", "program": "dft", "known_error": "In our tests of r²SCAN on three strongly magnetic metals, the net moment's fall with pressure was within 12% of the measured one in two of them, but three times too small in YFe₂, and in 29 crystals whose d ln m/d ln V was 1 or more, another meta-GGA found no magnetic order in half, and typically differed by a factor of two in the rest."}, "notes": ["The remaining notes are on the crystal's structure and ground state.", "r²SCAN puts the magnetic metals Cr, Fe and Co too low in energy beside many of their compounds, so one that has been made can seem unstable, most of all where that element is among its competing phases.", "r²SCAN can give a metal moments that are too large, or that the real one lacks, and can choose the wrong order."], "caution": "The crystal's structure or ground state is in some doubt; see the notes after the results.", "values": {"log_moment_slope_with_log_volume": 0.61, "hydrostatic_bulk_modulus_GPa": 254}, "measured": ["Measured on Al(FeB)2 (Cmmm): bulk modulus 162.4 GPa (298 K, mechanical resonance)."], "structure": {"cell": {"a": 5.546, "c": 2.861}, "sites": [["Fe", "4g", 0.1736, 0.6736, 0], ["Al", "2b", 0, 0, 0.5], ["B", "4h", 0.3875, 0.8875, 0.5]], "relaxed_in": "r²SCAN", "starting_structure": "a calculated one from the Alexandria database"}, "ground_state": {"method": "r²SCAN", "program": "dft", "energy_above_hull_meV_per_atom": 23, "magnetic_order": "ferromagnetic"}, "notes_on_the_results": {"notes": ["With 2% less and more volume (steps of 0.02 in ln V), and the shape and atoms relaxed, in the same magnetic order, the pressure changes by +5.31 and −4.87 GPa, which is a bulk modulus of 254 GPa. Each 1% of volume changes a by 0.32% and c by 0.36%.", "The integral of the spin density's size, which is 0.70 μB per atom, changes by −1.20% when squeezed and by +1.23% when stretched, so d ln m/d ln V is 0.61. The net moment changes by −0.003 and +0.003 μB per formula unit.", "The remaining notes are on the crystal's structure and ground state.", "The crystal lies 23 meV per atom above another structure of this formula, one from our own calculations in space group Pbam.", "Another structure of this formula, a measured one (COD 1530233) in space group Cmmm, lies 18 meV per atom below the crystal."]}, "run_times": {"this_property": ["r²SCAN relaxation in a fixed cell, 5 runs (10 atoms, 980 k-points, spin-polarised): from 12 s (1 step) to 18 s (3 steps) on 16 vCPUs (AMD EPYC), summing to 79 s."]}}